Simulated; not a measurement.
{"formula": "ZnSnP2", "space_group": "I-42d", "property": "the electronic permittivity and Born charges in a chosen functional, on the same structure", "method": {"name": "the electrons' response, starting from the crystal as relaxed in r²SCAN", "program": "our DFT code", "settings": {"functional": "r2scan"}, "run_in": "r²SCAN", "as_run": ["Our DFT code calculated the response to a field by perturbation theory in r²SCAN, on the structure from r²SCAN."], "by_quantity": ["birefringence: r²SCAN, on the structure from r²SCAN, of the electrons alone, at long wavelengths; in size", "electronic permittivity: r²SCAN, on the structure from r²SCAN", "refractive index: r²SCAN, on the structure from r²SCAN, of the electrons alone, at long wavelengths"], "in_general": "Perturbation theory in the chosen functional, with no U, gives the electrons' response to a uniform field, with local fields and exchange and correlation. The structure and magnetic order stay the ground state's, so a difference between functionals is the electrons' alone. Against about 20 crystals' measurements, the mean permittivity in PBEsol was typically 10% high, in r²SCAN 4% high and in HSE06 2% off, more at narrow gaps. Our DFT code, or in a repeat VASP, gives the permittivity and the Born charges, and our own scripts impose the crystal's symmetry and the charges' sum rule, and take square roots for the indices."}, "notes": ["Our DFT code calculated the response to a field by perturbation theory in r²SCAN, on the structure from r²SCAN."], "values": {"electronic_permittivity_in_r²SCAN": 10.56, "refractive_index_in_r²SCAN": 3.25, "birefringence_in_r²SCAN": 0.004}, "structure": {"cell": {"a": 5.651, "c": 11.324}, "sites": [["Zn", "4a", 0, 0, 0], ["Sn", "4b", 0, 0, 0.5], ["P", "8d", 0.2283, 0.25, 0.125]], "relaxed_in": "r²SCAN", "starting_structure": "a calculated one from the Materials Project"}, "notes_on_the_results": {"notes": ["Electronic permittivity ε∞, with the ions held: 10.55 in the plane of a and b and 10.58 along c, with a mean of 10.56. Well below the gap and above the vibrations, the mean gives a refractive index of 3.250, and the birefringence is 0.004, with the higher index for a field along c.", "Born charges in e, as means over directions: Zn +1.73, Sn +2.58, P −2.15."]}, "run_times": {"this_calculation": ["Our DFT code, r²SCAN single point (8 atoms, 147 k-points): 10 s on 4 vCPUs (Intel Xeon).", "Our DFT code, r²SCAN DFPT permittivity and Born charges with their ground state, 2 runs (8 atoms): 1.8 min (147 k-points, 256-point k-mesh for the field's response in a reduced basis) and 11 min (600 k-points, 1,152-point non-uniform k-mesh for the field's response in a reduced basis) on 16 vCPUs.", "Together these used 3.5 vCPU-hours."]}}